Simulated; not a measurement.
{"formula": "Cs2Se4S", "space_group": "P-1", "property": "relaxed structure and formation energy", "method": {"name": "r²SCAN+rVV10", "program": "dft"}, "notes": ["A learned potential took the relaxation's first steps, and DFT finished it. No distortion of lower symmetry was looked for, except any that an order of spins or orbitals brings, so the crystal may be unstable against one.", "The hull is built from a list of measured and predicted phases of these elements, in the same method. Most of those were relaxed by a learned potential and then loosely by DFT, which in a few left the potential's cell as it was.", "A label such as Cs1 counts that element's sites, in the structure's order.", "The formation energy is relative to bcc Cs, trigonal Se and orthorhombic S₈.", "Our list of phases has no other structure of this formula, so none was compared."], "caution": "Some of these results are doubtful; see the notes after them.", "structure": {"cell": {"a": 7.133, "b": 7.914, "c": 9.403, "alpha": 108.14, "beta": 103.15, "gamma": 100.7}, "sites": [["Cs", "2i", 0.218, 0.1802, 0.3673], ["Cs", "2i", 0.2588, 0.5767, 0.8033], ["Se", "2i", 0.0783, 0.2372, 0.9513], ["Se", "2i", 0.2542, 0.5117, 0.167], ["Se", "2i", 0.2405, 0.7849, 0.5002], ["Se", "2i", 0.4089, 0.066, 0.7198], ["S", "2i", 0.2913, 0.0603, 0.9222]], "relaxed_in": "r²SCAN+rVV10", "before_relaxation": {"source": "a calculated one from the Alexandria database", "space_group": "P-1", "cell": {"a": 7.369, "b": 8.769, "c": 9.004, "alpha": 107.64, "beta": 99.92, "gamma": 100.14}, "sites": [["Cs", "2i", 0.2046, 0.1599, 0.3569], ["Cs", "2i", 0.2901, 0.6328, 0.8332], ["Se", "2i", 0.0855, 0.2765, 0.9364], ["Se", "2i", 0.2451, 0.4999, 0.1782], ["Se", "2i", 0.2586, 0.8184, 0.5053], ["Se", "2i", 0.4195, 0.0716, 0.7181], ["S", "2i", 0.2598, 0.0826, 0.9165]]}}, "values": {"formation_energy_eV_per_atom": -0.726, "energy_above_hull_meV_per_atom": 30, "cohesive_energy_eV_per_atom": 2.93, "band_gap_eV": 0.87, "gap_is_direct": false, "least_direct_gap_eV": 0.92, "density_g_per_cm3": 4.32, "volume_Å3_per_atom": 33.71, "magnetic_order": "none", "dimensions_of_bonding": 3, "is_polar": false, "nearest_neighbours_Å": {"Se–S": 2.25, "Se–Se": 2.34, "Cs–Se": 3.56}, "neighbours": {"Cs1": "10 Se at 3.57 to 4.52 Å, 2 S at 3.73 and 4.17 Å and 2 Cs at 4.22 and 4.44 Å [1 more Se at 4.66 Å]", "Cs2": "10 Se at 3.56 to 4.30 Å, 2 S at 3.58 and 3.66 Å and 1 Cs at 4.22 Å [1 more Se at 4.49 Å]", "Se1": "1 S at 2.25 Å, 1 Se at 2.34 Å (S–Se–Se 107°) and 4 Cs at 3.56 to 4.00 Å", "Se2": "1 Se at 2.34 Å and 4 Cs at 3.62 to 3.69 Å", "Se3": "1 Se at 2.38 Å and 6 Cs (5 at 3.70 to 3.94 and 1 at 4.52 Å)", "Se4": "1 S at 2.26 Å, 1 Se at 2.38 Å (S–Se–Se 109°) and 6 Cs (2 at 3.67 to 3.73 and 4 at 4.18 to 4.31 Å)", "S": "2 Se at 2.25 and 2.26 Å (111° apart) and 4 Cs at 3.58 to 4.17 Å"}, "lowest_mixture_of_other_formulas": [{"formula": "Cs2Se5", "space_group": "P2_12_12_1", "share_of_atoms": 0.8, "formation_energy_eV_per_atom": -0.75, "structure_is_from": "the Materials Project"}, {"formula": "Cs2S5", "space_group": "P2_12_12_1", "share_of_atoms": 0.2, "formation_energy_eV_per_atom": -0.779, "structure_is_from": "the Materials Project"}], "energy_above_that_mixture_meV_per_atom": 30}, "notes_on_the_results": {"notes": ["The crystal's relaxation moved far from the starting structure.", "No moments survive from a start with parallel spins.", "The band gap is indirect, from a point near k = (0.12, 0.17, −0.31) to a point near k = (0.19, −0.17, 0.17). At their nearest, the two edges' k-points lie 0.27 Å⁻¹ apart. The least direct gap lies at a point near k = (0.13, −0.17, 0.17). Here k is in the reciprocal axes of the conventional cell.", "At its size, the gap in r²SCAN+rVV10 is typically 20 to 40% too narrow, by our tests, and can be under half the real one."], "on_the_method": {"known_error": "On compounds with a large volume per atom in our tests, it missed measured formation enthalpies by 0.06 eV per atom and volumes by 1.7% on average. Its competing phases and elements may have used any of our builds. Put on one zero, their energies agreed within 0.13 meV per atom in nine of ten, but about one magnetic run in fifty ended in another state."}}, "run_times": {"relaxation_and_ground_state": ["The learned potential PET-MAD, first guess at the structure, which DFT may not use (14 atoms): 9 s on 4 vCPUs (Intel Xeon).", "r²SCAN+rVV10 single point, 2 runs (14 atoms): 9 s (96 k-points) and 21 s (36 k-points, spin-polarised) on 16 vCPUs.", "r²SCAN+rVV10 relaxation, 2 runs (14 atoms): 35 s (45 k-points, 2 steps) and 54 s (36 k-points, 15 steps) on 16 vCPUs (Intel Xeon).", "r²SCAN+rVV10 single point with band energies, 2 runs (14 atoms, 60 k-points): 24 s (bands at 53 k-points) and 66 s (bands at 190 k-points) on 16 vCPUs (Intel Xeon).", "Together these used 56 vCPU-minutes."]}}